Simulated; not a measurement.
{"fragment": "C2H6", "formula": "C2H6", "covered_by": "O*, 12 in the cell, or 11.8 a nm²", "face": "Ru(0001)", "about": "Part of a network of reactions for the thermal atomic layer deposition of Ru on itself. The slab was cut from the crystal at rev-vdW-DF2's lattice (a = 2.711, c = 4.276 Å), and is 6.4 Å thick, with its lowest 50% of atoms held. In rev-vdW-DF2's tests of this slab with Cl, CO and an adatom, a finer k-mesh than the energies' moved an energy of adsorption by up to 0.01 eV (0.5%), a wider cell (where the site was the same) by 0.01 eV (0.6%), and more held layers by 0.07 eV (3.3%), where the percentages are of those energies' mean size.", "method": "Plane-wave PAW DFT in our DFT code. rev-vdW-DF2 made the structures and vibrations, from starts that learned potentials proposed, and r²SCAN+rVV10, optB88-vdW and RPBE are single points on those structures. optB88-vdW is close kin to rev-vdW-DF2, so their agreement shows little. RPBE has no dispersion, so it binds large fragments too weakly, to the slab and to each other. A star marks what is adsorbed. Energies are electronic, with no zero-point energy unless they say so. PET-MAD ran with D3 dispersion. The slab is Ru64, with its lowest 32 atoms held, in a cell of 1.02 nm² by 25 Å, with a dipole correction. Its k-mesh is 2×2 shifted for structures and 3×3 shifted for energies, which are extrapolated from a Gaussian smearing of 0.2 eV. Each energy had a search for lower electronic states. rev-vdW-DF2's also tested for a magnet, and the other methods have spin only where it found one. In a bond or a structure the slab's atoms are marked (s) and the layer's (l), and z is from the slab's highest atom under the layer alone. Atoms count as bonded within 1.22 times the sum of their covalent radii plus 0.1 Å, and hollows of different stacking aren't told apart. Wavenumbers are with the slab held still, so by the reduced mass the stretch of a bond to one of its atoms is too low, by up to about half where that atom is much the lighter. The layer is held still too, so the stretch of a heavy atom's bond to one of its light atoms can be several times too low. The layer's copies are spectators, and whatever the equation names is added to them. Every structure has that same count, which stay whole on the slab but are arranged anew, and its energy is taken against the layer alone, as its own search arranged it, which needn't be the lowest way. What is added can squeeze the spectators into the rest of a small cell, which can cost more than on a wide face at this coverage. Only a metal atom that is added, bare or in a complex, may bond to spectators, and not if one of its ligands is their like. Any other bond to one counts as another species, and so as another step. Whether such a layer would form, or last at a process's temperature, isn't tested here.", "the_layer_alone_in_rev-vdW-DF2": {"copies_by_their_bonds": {"O to 3 Ru": 12}}, "known_errors": ["Against 9 binding energies of H, O and small molecules on Ru, Rh and Ir, derived from measurements, the mean absolute error was 0.33 eV (29% of the mean size) in rev-vdW-DF2, 0.49 (43%) in r²SCAN+rVV10, 0.33 (29%) in optB88-vdW and 0.29 (25%) in RPBE. In rev-vdW-DF2, all of them were too strong. RPBE's error is mostly that of NH₃ and two alkanes, which it binds too weakly or not at all. In rev-vdW-DF2, 7 differences between them of over 0.2 eV (0.61 on average) were 25% off, and 100% had the right sign. So rev-vdW-DF2 missed our pass mark (0.2 eV and 25%, with differences under 50% off and 85% right in sign). Trends between faces are barely tested. No measured case had a halogen, a precursor or a large ligand, or was on Mo or a compound.", "That check is of clean faces. Among spectators only two values were checked, water's binding among O on Ru and CO's barrier to burning among O on Rh (with 0.44 of a layer, against the measured 0.5), and the mean absolute error was 0.18 eV (20% of the mean size) in rev-vdW-DF2, 0.33 (37%) in r²SCAN+rVV10, 0.18 (21%) in optB88-vdW and 0.27 (30%) in RPBE. These are too few for a pass.", "A lower arrangement may exist. A fragment that is no step's reactant has seldom had such a start.", "Of 161 random states and tops on covered faces, a search twice as long from another seed found one lower by over 0.1 eV for 29 (18%), by 1.12 eV at most, and only a higher one for 25. It found one for 1 of the 2 that had none.", "In 14 random cases with no spin in the narrower cells, VASP's r²SCAN+rVV10 gave the saddles' heights over their two ends within 0.008 eV of this program's on average (1.0% of their mean size), and 0.04 eV at worst."], "search": "The learned potential PET-MAD relaxed 72 starts, and then 32 changes to the lowest. Another learned potential relaxed the lowest again. DFT relaxed 5 of the proposed structures.", "reaction": "C2H6(g) → C2H6*", "its_energy_eV": {"covered": {"rev-vdW-DF2": -0.24, "r²SCAN+rVV10": -0.29, "optB88-vdW": -0.32, "RPBE": 0.15, "range": "0.47 eV, 188% of their mean size (0.08 eV without RPBE)", "signs": "differ, but only by RPBE's"}, "clean": {"rev-vdW-DF2": -0.27, "r²SCAN+rVV10": -0.38, "optB88-vdW": -0.32, "RPBE": 0.26}}, "rise_from_the_clean_face_eV": {"rev-vdW-DF2": 0.03, "r²SCAN+rVV10": 0.09, "optB88-vdW": -0.01, "RPBE": -0.11, "range": "0.20 eV, of values near zero (0.10 eV without RPBE)", "signs": "differ, but only by RPBE's"}, "in_rev-vdW-DF2": {"bonded": "it lies clear of the slab", "bonded_on_the_clean_face": "no bond to the slab", "bonds_to_the_slab_Å": "none, and the nearest contact is 3.02 Å", "own_bonds_Å": {"C1–H2": 1.1, "C1–H3": 1.1, "C1–H4": 1.1, "C1–C5": 1.52, "C5–H6": 1.1, "C5–H7": 1.1, "C5–H8": 1.1}, "bader_charge_e": 0.01, "bader_charges_e": {"C1": 0.04, "H2": -0.0, "H3": -0.04, "H4": -0.0, "C5": 0.04, "H6": -0.0, "H7": -0.01, "H8": -0.01}, "work_function_eV": {"the_layer_alone": 6.48, "with_it": 6.37}, "wavenumbers_cm-1": "11 31 48 71 81 96 307 797 798 986 1172 1177 1355 1368 1431 1440 1448 1451 2917 2944 2973 2991 3009 3015", "to_the_nearest_spectators_Å": ["H6–O(l) 2.76", "H2–O(l) 2.95", "H3–O(l) 2.96"], "structure_Å": "C1 0.00 0.00 3.69; H2 -0.63 -0.90 3.76; H3 0.02 0.29 2.62; H4 -0.50 0.82 4.23; C5 1.41 -0.25 4.21; H6 1.90 -1.08 3.67; H7 1.39 -0.52 5.28; H8 2.05 0.64 4.10; O(l) 1.36 -2.17 1.20; O(l) -1.37 -2.17 1.20; O(l) 1.34 2.53 1.20"}, "run_times": ["a search for a fragment's layers with the learned potential PET-MAD (82 atoms): 707 s on 16 vCPUs (AMD EPYC).", "anneals by molecular dynamics, and relaxations with a learned potential, and not DFT (76 atoms): 113 s on one shared H100.", "relaxations with a learned potential, and not DFT, 2 runs (76 to 84 atoms): 1 to 2 s each on one shared H100.", "rev-vdW-DF2 relaxation of a slab in our DFT code, 9 runs (76 to 84 atoms): 34 to 488 s each on 16 vCPUs (AMD EPYC, Intel Xeon).", "rev-vdW-DF2 single point on a slab in our DFT code, with a search for lower electronic states, 4 runs (76 to 84 atoms): 18 to 763 s each on 16 vCPUs (AMD EPYC, Intel Xeon).", "a search for a fragment's poses with the learned potential PET-MAD (72 atoms): 127 s on 16 vCPUs (AMD EPYC).", "a search for a fragment's poses among spectators with the learned potential PET-MAD (84 atoms): 269 s on 16 vCPUs (AMD EPYC).", "r²SCAN+rVV10 single point on a slab in our DFT code, with a search for lower electronic states, 2 runs (76 to 84 atoms): 155 to 514 s each on 16 vCPUs (AMD EPYC, Intel Xeon).", "optB88-vdW single point on a slab in our DFT code, with a search for lower electronic states, 2 runs (76 to 84 atoms): 57 to 80 s each on 16 vCPUs (AMD EPYC).", "RPBE single point on a slab in our DFT code, with a search for lower electronic states, 2 runs (76 to 84 atoms): 37 to 62 s each on 16 vCPUs (AMD EPYC).", "rev-vdW-DF2 force constants of an adsorbate by finite differences in our DFT code, 2 runs (84 atoms): 697 to 714 s each on 16 vCPUs (Intel Xeon)."]}